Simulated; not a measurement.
{"formula": "Ba6AuAs2", "space_group": "C2/m", "property": "relaxed structure and formation energy", "method": {"name": "r²SCAN+rVV10", "program": "dft", "known_error": "On layered crystals in our tests, it missed measured formation enthalpies by 0.08 eV per atom and volumes by 1.9% on average. Its competing phases and elements may have used any of our builds. Put on one zero, their energies agreed within 0.13 meV per atom in nine of ten, but about one magnetic run in fifty ended in another state."}, "notes": ["A learned potential took the relaxation's first steps, and DFT finished it. No distortion of lower symmetry was looked for, except any that an order of spins or orbitals brings, so the crystal may be unstable against one.", "The values with spin–orbit coupling rest on a further run, with no atom moved and the spins started along c. All the others leave it out.", "The hull is built from a list of measured and predicted phases of these elements, in the same method. Most of those were relaxed by a learned potential and then loosely by DFT, which in a few left the potential's cell as it was.", "In our tests the cohesive energies of 22 transition metals missed by 0.4 eV per atom on average, and a compound carries its elements' errors in proportion.", "The states at the Fermi level are averaged over about 0.1 eV.", "A label such as Ba1 counts that element's sites, in the structure's order.", "The formation energy is relative to bcc Ba, fcc Au and grey As.", "Our list of phases has no other structure of this formula, so none was compared.", "r²SCAN+rVV10 can give a metal moments that are too large, or that the real one lacks, and can choose the wrong order."], "structure": {"cell": {"a": 20.62, "b": 4.743, "c": 9.327, "beta": 102.48}, "sites": [["Ba", "4i", 0.1618, 0, 0.0987], ["Ba", "4i", 0.1733, 0, 0.5785], ["Ba", "4i", 0.4946, 0, 0.7502], ["Au", "2a", 0, 0, 0], ["As", "4i", 0.3357, 0, 0.662]], "relaxed_in": "r²SCAN+rVV10", "before_relaxation": {"source": "a calculated one from the Alexandria database", "space_group": "C2/m", "cell": {"a": 20.872, "b": 4.773, "c": 9.658, "beta": 102.62}, "sites": [["Ba", "4i", 0.1626, 0, 0.1035], ["Ba", "4i", 0.1722, 0, 0.5714], ["Ba", "4i", 0.4921, 0, 0.7562], ["Au", "2a", 0, 0, 0], ["As", "4i", 0.333, 0, 0.6613]]}}, "values": {"formation_energy_eV_per_atom": -0.871, "energy_above_hull_meV_per_atom": 69, "cohesive_energy_eV_per_atom": 3.46, "band_gap_eV": 0.0, "states_at_fermi_level_per_eV_per_atom": 0.39, "unenhanced_sommerfeld_coefficient_mJ_per_K2_per_mol_of_atoms": 0.93, "density_g_per_cm3": 4.37, "volume_Å3_per_atom": 49.48, "magnetic_order": "antiferromagnetic", "kind_of_order_is_decided_in_this_method": true, "net_moment_μB_per_formula_unit": 0.0, "formation_energy_with_spin_orbit_eV_per_atom": -0.87, "band_gap_with_spin_orbit_eV": 0.0, "states_at_fermi_level_with_spin_orbit_per_eV_per_atom": 0.43, "dimensions_of_bonding": 2, "is_polar": false, "nearest_neighbours_Å": {"Ba–As": 3.2, "Ba–Au": 3.26}, "neighbours": {"Ba1": "2 As at 3.25 Å and 1 Au at 3.26 Å", "Ba2": "3 As (2 at 3.24 and 1 at 3.27 Å) [BaAs₃, with angles of 94°]", "Ba3": "1 As at 3.20 Å and 2 Au at 3.31 Å", "Au": "6 Ba (2 at 3.26 and 4 at 3.31 Å) [octahedron, angles 86 to 94°]", "As": "6 Ba at 3.20 to 3.27 Å [AsBa₆ octahedron, angles 86 to 95°]"}, "lowest_mixture_of_other_formulas": [{"formula": "Ba5As3", "space_group": "P6_3/mcm", "share_of_atoms": 0.593, "formation_energy_eV_per_atom": -1.288, "structure_is_from": "the Materials Project"}, {"formula": "Ba3Au", "space_group": "P6_322", "share_of_atoms": 0.346, "formation_energy_eV_per_atom": -0.397, "structure_is_from": "our own calculations"}, {"formula": "Ba3Au2", "space_group": "R-3", "share_of_atoms": 0.062, "formation_energy_eV_per_atom": -0.629, "structure_is_from": "the Materials Project"}], "energy_above_that_mixture_meV_per_atom": 69}, "notes_on_the_results": {"notes": ["Through its 2 As, Ba1 shares an edge with 1 Ba, and corners with 8 Ba (Ba–As–Ba 88 to 178°). Through its 3 As, Ba2 shares edges with 3 Ba, and corners with 9 Ba (Ba–As–Ba 92 to 179°). Through its 1 As, Ba3 shares corners with 5 Ba (Ba–As–Ba 88 to 179°). That count leaves out Au.", "The strongest bonds, judged by their lengths, form layers, and the shortest contact between those is Ba–Ba at 4.72 Å."]}, "run_times": {"relaxation_and_ground_state": ["The learned potential PET-MAD, first guess at the structure, which DFT may not use (9 atoms): 13 s on 4 vCPUs (AMD EPYC).", "r²SCAN+rVV10 single point, 2 runs (9 atoms): 18 s (25 k-points, spin-polarised) and 19 s (80 k-points, light settings) on 4 vCPUs (AMD EPYC).", "r²SCAN+rVV10 single point, 6 runs (spin-polarised, light settings): from 12 s (9 atoms, 80 k-points) to 46 s (18 atoms, 40 k-points) on 16 vCPUs (AMD EPYC), summing to 2.4 min.", "r²SCAN+rVV10 relaxation, 6 runs: from 13 s (9 atoms, 225 k-points, 2 steps) to 80 s (18 atoms, 120 k-points, spin-polarised, 2 steps) on 16 vCPUs (AMD EPYC), summing to 4.9 min.", "r²SCAN+rVV10 single point with band energies (18 atoms, 120 k-points, bands at 102 k-points, spin-polarised): 2.2 min on 16 vCPUs (AMD EPYC).", "r²SCAN+rVV10 single point with density of states (18 atoms, 24 k-points, 192-point k-mesh for the density of states, spin-polarised): 42 s on 16 vCPUs (AMD EPYC).", "r²SCAN+rVV10+SOC single point with density of states (18 atoms, 24 k-points, 192-point k-mesh for the density of states): 4.3 min on 16 vCPUs (AMD EPYC).", "Together these used 3.9 vCPU-hours."]}}